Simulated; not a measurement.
{"formula": "BaZn2In", "space_group": "R3m", "property": "orbital make-up of the electronic states", "method": {"name": "r²SCAN, with Löwdin's projections of the states", "program": "our DFT code", "known_error": "In our tests on 61 crystals, our DFT code and VASP agreed within 0.05 eV on a centre and 1 point on a share nine times in ten, but another choice of orbitals often changes a share by 10 to 60% of itself, and typically moves a centre by 0.1 eV, or by 0.3 for an early metal's d and 0.7 for a metal's p."}, "notes": ["Our DFT code projects the states on free atoms' orbitals, made orthogonal by Löwdin's method, and our own script averages over energy, so counts and shares are approximate.", "A shell's centre is the mean energy of the middle 80% of its filled states, over all its element's atoms, and its marks are the means around their 10% and 90% points. Its count includes its share of the bonds, so a formally empty shell has one too.", "In our tests against measurement (in arXiv:1505.05245 and arXiv:2007.11150), r²SCAN put the d states of Zn and Cd 1.6 to 3.2 eV too high.", "Energies are from the Fermi level, and states are counted down to −17 eV. A shell may have gaps between its marks, so its centre is a mean and needn't be a level. Weight in a distant band can pull a mark far out, and the centre too.", "Densities of states are of both spins, and are converged to about 5%, except beside narrow peaks and in dips. Those at the Fermi level are averaged over about 0.1 eV, so beside a steep edge they take in its tail.", "The rest of the states lies in shells that aren't named, such as most elements' outer s, or in no orbital, as between the atoms. Most metals' empty p shells aren't projected on, so their neighbours' counts and shares take in part of that weight.", "The empty d shell of Ba is projected on for the shares, and not for the counts.", "The d shell of Ba is wide enough to take in part of the neighbours' states, so its weight at the Fermi level can be too high.", "These states are calculated without spin–orbit coupling, which would split Ba 5p and In 5p."], "values": {"filled_shells": {"Ba 5p": {"electrons_per_atom": 6.0, "centre_eV": -13.92, "lower_mark_eV": -14.1, "upper_mark_eV": -13.8}, "Zn 3d": {"electrons_per_atom": 10.0, "centre_eV": -7.4, "lower_mark_eV": -7.8, "upper_mark_eV": -7.0}, "In 5s": {"electrons_per_atom": 1.7, "centre_eV": -5.2, "lower_mark_eV": -8.2, "upper_mark_eV": -2.4}, "In 5p": {"electrons_per_atom": 3.2, "centre_eV": -2.02, "lower_mark_eV": -6.5, "upper_mark_eV": -0.2}}, "states_at_the_fermi_level_per_eV_per_atom": 0.67, "mean_states_per_eV_per_atom_in_ranges_from_the_fermi_level": {"−1.5 to 0 eV": 0.54, "−0.3 to 0 eV": 0.87, "0 to 0.3 eV": 0.46, "0 to 1.5 eV": 0.45}, "shares_at_the_fermi_level_percent": {"Ba 5d": 41, "In 5p": 32, "In 5s": 1, "Zn 3d": 1, "the rest": 25}, "states_at_the_fermi_level_per_eV_per_atom_of_its_element": {"Ba 5d": 1.09, "Zn 3d": 0.01, "In 5s": 0.025, "In 5p": 0.85}}, "structure": {"cell": {"a": 4.469, "c": 18.954}, "sites": [["Ba", "3a", 0, 0, 0], ["Zn", "3a", 0, 0, 0.1984], ["Zn", "3a", 0, 0, 0.5319], ["In", "3a", 0, 0, 0.798]], "relaxed_in": "r²SCAN", "starting_structure": "a calculated one from the Alexandria database"}, "ground_state": {"method": "r²SCAN", "program": "our DFT code", "energy_above_hull_meV_per_atom": 120, "magnetic_order": "none"}, "notes_on_the_results": {"notes": ["Within 1.5 eV of the Fermi level the density of states, per eV and atom and averaged over about 0.1 eV, is highest (0.89) at −0.15 eV. It stays above half of that from −0.42 to +0.18 eV. Within 1.5 eV of the Fermi level it is lowest (0.21) at the upper end of that range."]}, "run_times": {"this_property": ["Our DFT code, r²SCAN single point with density of states, 2 runs (4 atoms, 9×9×9 k-mesh, 17×17×17 k-mesh for the density of states): 11 to 35 s each on 16 vCPUs.", "Of these, the runs added for the analysis of the shells (methods run: r²SCAN) used 9.3 vCPU-minutes.", "Of these, the runs added for the analysis of the Fermi level (methods run: r²SCAN) used 2.9 vCPU-minutes.", "A calculation may also rest on runs that weren't added for it."]}}